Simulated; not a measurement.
{"formula": "Zr2TiC3", "space_group": "P-3m1", "property": "surface energy and work function", "of": {"face": "(1 0 -1 0)", "termination": "C (out of ZrC), with Zr (out of ZrC) at 0.94 Å and TiC at 1.88 Å beneath it as cut"}, "method": {"name": "r²SCAN on a slab", "program": "dft", "known_error": "In our r²SCAN tests, work functions were 0.2 eV too low on average and up to 0.7 (37 faces of 16 crystals), and five elements' mean surface energies within 21% of measurement; compounds' are untested."}, "notes": ["The surface stress is rough: in our test on one face of a metal, it went from 0.8 to 1.9 N/m with the mesh and the thickness.", "The cut isn't flat, but goes round some atoms.", "The cut breaks 15.5 Ti–C (2.24 Å) and 15.5 Zr–C (2.33 Å) bonds per nm², for the two new faces together.", "The slab is bare and stoichiometric. A learned potential (PET-OMat) chose its cut and starting positions, from which r²SCAN relaxed it. A reconstruction may have been missed, and no other thickness was tried."], "structure": {"cell": {"a": 3.253, "c": 7.93}, "sites": [["Zr", "2d", "1/3", "2/3", 0.3263], ["Ti", "1a", 0, 0, 0], ["C", "1b", 0, 0, 0.5], ["C", "2d", "1/3", "2/3", 0.8467]], "relaxed_in": "r²SCAN", "starting_structure": "a calculated one from the Open Quantum Materials Database", "slab": {"atoms": 30, "thickness_A": 14.1, "surface_cell": {"a": 3.25, "b": 7.93, "gamma": 90.0}}}, "values": {"surface_energy_J_per_m2": 3.27, "work_function_eV": 4.8, "tensile_surface_stress_averaged_over_directions_N_per_m": -1.8, "outer_atoms_move_out_from_slab_middle_A": {"C": -0.42}}, "ground_state": {"method": "r²SCAN", "program": "dft", "energy_above_hull_meV_per_atom": 56, "magnetic_order": "none"}, "run_times": {"this_property": ["The learned potential PET-OMat, first guess at the structure, which DFT may not use (6 atoms): 9 s on 4 vCPUs (AMD EPYC).", "The learned potential PET-OMat, screening and relaxations of candidate slabs, 3 runs (at most 112 atoms): from 39 s (1 face) to 3.7 min (14 faces) on 16 vCPUs, summing to 5.4 min.", "r²SCAN relaxation in a fixed cell (30 atoms, 48 k-points, cell with vacuum, 4 steps): 94 s on 4 vCPUs (Intel Xeon Platinum 8259CL).", "r²SCAN single point (30 atoms, 102 k-points, cell with vacuum): 19 s on 16 vCPUs (AMD EPYC).", "r²SCAN single point (6 atoms, 2,958 k-points): 60 s on 4 vCPUs (Intel Xeon 6975P-C).", "r²SCAN relaxation in a fixed cell, 2 runs (cell with vacuum): 21 s (30 atoms, 60 k-points, 6 steps) and 3.3 min (60 atoms, 30 k-points, 10 steps) on 16 vCPUs (AMD EPYC).", "r²SCAN single point, 3 runs: from 28 s (30 atoms, 119 k-points, cell with vacuum) to 2.5 min (60 atoms, 63 k-points, cell with vacuum) on 16 vCPUs (Intel Xeon), summing to 3.8 min.", "r²SCAN single point (6 atoms, 2,856 k-points): 88 s on 4 vCPUs (Intel Xeon).", "Together these used 3.8 vCPU-hours.", "These runs were for 3 cuts of its faces together."]}}